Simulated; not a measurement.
{"property": "core-level binding energies and their shifts (XPS)", "surface": "hydroxylated α-Al₂O₃(0001), with 15.3 bridging OH per nm²", "species": "SnCl4 (tin tetrachloride), adsorbed whole. Its Sn is bonded to 3 O of the surface. It accepts 5 hydrogen bonds.", "structure_from": "r²SCAN+rVV10 in our DFT code relaxed it, after a search with a learned potential. It's the lowest structure found in which the adsorbate stays whole, and its reactions, which may lead lower, weren't searched for. In that functional it lies at -1.42 eV from the clean slab and the free adsorbate.", "series": ["Core levels after adsorption of compounds of Sn on hydroxylated α-Al₂O₃(0001), with 15.3 bridging OH per nm², changing the ligands", "Core levels after adsorption of the compounds MCl4 on hydroxylated α-Al₂O₃(0001), with 15.3 bridging OH per nm², changing the central atom M", "Core levels after adsorption of SnCl4 on hydroxylated crystalline oxides, changing the oxide", "Core levels after adsorption of SnCl4 on the metals, nitrides and oxides that meet in selective deposition, changing the surface", "Core levels after adsorption of SnCl4 on α-Al₂O₃(0001), changing how the surface is ended"], "slab": "The slab was cut from the bulk crystal, with 4 Al–O₃–Al layers, of which the lowest is held. Each outer Al was replaced by three H. Its back is bare and relaxed. Here its cell has 49 Al, 84 O, 21 H, Sn and 4 Cl in all, on 1.37 nm², which makes 0.73 of the added species per nm².", "definition": "A binding energy is the energy that takes one electron out of that atom's core shell, with the other electrons relaxed and the nuclei held, as in the main line of an X-ray photoelectron spectrum (XPS). It counts from the clean face's vacuum level, with the substrate's own lines held where they are on the clean face, as spectra are aligned in practice. A measured spectrum counts from the sample's Fermi level, and so lies several eV lower, so it's the distances between the lines here, the substrate's included, that compare with one. A shift is this line less the other, so that a positive one is a higher binding energy. Its initial-state part is the change in the depth of the shell's Kohn–Sham level without a hole, and its final-state part is the rest, which is negative where the hole is better screened. Satellites, multiplets and vibrations are left out.", "method": "Plane-wave PAW DFT in VASP 6.6.1, in r²SCAN, HSE06 and PBEsol, all on that one structure, with a cutoff of 450 eV, real-space projectors, Gaussian smearing of 0.05 eV, the Γ point, and the Coulomb kernel cut off across the vacuum. The PAW files are Al_GW, O, H, Sn_d and Cl_GW. Each energy is the difference of two self-consistent total energies, with and without the hole (ΔSCF). The hole is spherical and has no spin, and the rest of the core is frozen. The runs have no spin. The electron leaves the slab. Our own classical correction turns the thin slab, with a hole in every cell, into a thick solid with one hole. It treats the hole as a charge in a layered dielectric (after Komsa and Pasquarello, Phys. Rev. Lett. 110, 095505, 2013), whose permittivity is the slab's own answer to a field in r²SCAN. With a hole the bands' fillings are held, with few or no empty bands, so VASP's warnings of too few bands and of their order are expected. The energy is minimised until a step gains under 3 meV, or for at most 16 steps (twice, if those still gain over 30), in PBEsol from the ground state's orbitals, and then in each other functional from the last one's. That aims at the state which grows out of the ground state, though where the hole pulls an empty level down, electrons can drift into it. Charges are Bader's, from critic2, and count the hole's own. They're only a rough guide to a shift, since a hole makes its atom's basin swell, and the border between two atoms of one element moves easily. So a species' gain of Bader electrons overstates what the hole draws from the slab, most of all where its atom is bonded to the surface. A bond here is a distance within about 0.4 Å of the sum of two covalent radii.", "scale": "The calculation gives only differences, so each functional is made to match one measured line of each element, which no shift depends on: Sn 3d5/2 at 484.9 eV from the Fermi level in white tin (as given by the X-Ray Data Booklet), with HSE06 made to match r²SCAN on SnMe4 gas instead; Cl 2p3/2 at 207.39 eV in HCl gas (as given by Beach, 1985); O 1s at 539.9 eV in H2O gas (as given by Ozaki et al., 2016); Al 2p3/2 at 72.7 eV from the Fermi level in aluminium (as given by Preobrajenski et al., 2021), with HSE06 made to match r²SCAN on AlCl3 gas instead. ", "known_errors": "Our lab check was on OH, water and small molecules on oxides, half of them on TiO₂. r²SCAN missed 14 measured shifts between two lines of one element in one sample by 0.30 eV on average, or 11% of their mean size (HSE06 by 0.31 eV and PBEsol by 0.29 eV), and by 1.1 at most, and had the right sign in 14 of the 14 of 0.2 eV or more. It missed 4 distances between lines of unlike elements by 0.34 eV on average, or 0.16% (HSE06 by 0.26 eV and PBEsol by 0.53 eV), and by 0.5 at most. That met our own marks. It had no case like this one, with such a species on this sort of substrate, so these values' errors may be larger. The scale of Sn and Al is set in a metallic crystal, and carries over to other materials less well. On such scales r²SCAN's binding energies of gases were off from measurements by -0.1 to +0.1 eV for Sn, -1.2 to -0.3 eV for Ti, -1.1 to -0.3 eV for Cr, +0.3 to +0.4 eV for Fe and +0.2 to +0.9 eV for Co (at most 0.3%), and no other element was tested. A distance between such a line and another element's has that error too, and shifts between like compounds should be surer. On the molecules by which we chose the PAW files, r²SCAN's shifts differed on average from those of all-electron PySCF, whose whole core relaxes, by 0.03 eV for Sn (1%; 5 molecules; 0.17 eV in the final-state part alone), 0.09 eV for Cl (3%; 7 molecules; 0.03 eV in the final-state part alone), 0.03 eV for O (2%; 8 molecules; 0.05 eV in the final-state part alone) and 0.15 eV for Al (6%; 6 molecules; 0.09 eV in the final-state part alone). In tests on a few insulators and semiconductors, a line moved by 0.03 eV on average and 0.16 at most with the holes twice as far apart, at the same coverage (21 holes, in PBEsol); by 0.03 eV on average and 0.10 at most with a thicker slab (9 holes, in PBEsol); by 0.01 eV on average and 0.08 at most with a finer k-mesh (15 holes, in PBEsol); by 0.03 eV on average and 0.13 at most with a cutoff of 600 eV and exact projectors (9 holes, in r²SCAN). Between our thin slabs of one compound, the distance of the substrate's own lines from each other varies by up to about 0.4 eV (0.7 in SrTiO₃). No shift of a surface species from a free molecule was checked against measurements, and such a one also has the error of the face's vacuum level. The lines are for this coverage, and include the field of the species in the other cells. In three PBEsol tests outside metals, a quarter of the coverage moved a line by 0.14 to 0.37 eV, or 14 to 27% of the species' change to the vacuum level. A line also depends on its structure: bonds 0.02 Å shorter moved one molecule's Hf 4f by 0.22 eV.", "substrate": {"about": "Its own lines are of a hole on one atom near the clean slab's middle, which is only 4 Å under its outermost atoms, moved by their initial-state shifts to the mean of that element's atoms there.", "binding_energy_eV": {"Al 2p3/2": {"r²SCAN": 77.52, "HSE06": 77.42, "PBEsol": 77.28}, "O 1s": {"r²SCAN": 534.24, "HSE06": 534.16, "PBEsol": 534.34}}, "standard_deviation_of_those_atoms'_levels_in_r²SCAN_eV": {"Al": 0.13, "O": 0.04}, "electronic_permittivity_in_the_slab's_middle_in_r²SCAN": 3.1, "change_of_the_vacuum_level_from_the_clean_face's_in_r²SCAN_eV": 1.88}, "lines": [{"line": "Sn 3d5/2", "atom": "Sn1", "which_is": "Sn in SnCl4, bonded to 4 Cl, and to 3 O of the surface", "atoms_like_it_with_itself": 1, "bond_lengths_ang": {"Cl": [2.42, 2.45, 2.46, 2.6], "surface O": [2.19, 2.29, 2.43]}, "height_over_the_clean_face's_outermost_heavy_atom_ang": 1.8, "doubt": "Its energy was slow to settle, probably as electrons drifted into a level that the hole pulls down. So every functional's value may include some or all of that transfer, and a measured line may be split, or lie higher. ", "binding_energy_eV": {"r²SCAN": 491.72, "HSE06": 491.86, "PBEsol": 491.37}, "shifts": [{"from": "free SnCl4's Sn bonded to 4 Cl", "eV": {"r²SCAN": -3.28, "HSE06": -3.2, "PBEsol": -3.35}, "initial-state_part_in_r²SCAN_eV": -2.11, "final-state_part_in_r²SCAN_eV": -1.17}], "in_r²SCAN": {"bader_charge_without_and_with_the_hole_e": [2.24, 2.37], "species'_gain_of_bader_electrons_with_the_hole": 0.34, "correction_for_the_hole's_images_already_included_eV": 2.39}}, {"line": "Cl 2p3/2", "atom": "Cl2", "which_is": "Cl in SnCl4, bonded to Sn", "atoms_like_it_with_itself": 4, "bond_lengths_ang": {"Sn": [2.42]}, "hydrogen_bonds": ["accepted from O, 2.28 Å from the H"], "height_over_the_clean_face's_outermost_heavy_atom_ang": 2.7, "binding_energy_eV": {"r²SCAN": 202.33, "HSE06": 202.31, "PBEsol": 202.37}, "shifts": [{"from": "free SnCl4's Cl bonded to Sn", "eV": {"r²SCAN": -3.95, "HSE06": -3.97, "PBEsol": -3.9}, "initial-state_part_in_r²SCAN_eV": -2.9, "final-state_part_in_r²SCAN_eV": -1.05}], "in_r²SCAN": {"bader_charge_without_and_with_the_hole_e": [-0.58, 0.07], "species'_gain_of_bader_electrons_with_the_hole": 0.18, "range_of_the_like_atoms'_initial-state_shifts_from_this_one_eV": [-0.33, 0.17], "correction_for_the_hole's_images_already_included_eV": 2.49}}, {"line": "O 1s", "atom": "O3", "which_is": "surface O bonded to H and 2 Al, and to Sn of the species", "atoms_like_it_with_itself": 2, "bond_lengths_ang": {"H": [0.98], "Al": [1.88, 1.96], "species Sn": [2.43]}, "hydrogen_bonds": ["donated to O, 2.09 Å from the H", "donated to O, 2.06 Å from the H"], "height_over_the_clean_face's_outermost_heavy_atom_ang": 0.0, "binding_energy_eV": {"r²SCAN": 535.79, "HSE06": 535.72, "PBEsol": 535.75}, "shifts": [{"from": "the substrate's own line", "eV": {"r²SCAN": 1.55, "HSE06": 1.57, "PBEsol": 1.41}, "initial-state_part_in_r²SCAN_eV": 1.19, "final-state_part_in_r²SCAN_eV": 0.36}], "in_r²SCAN": {"bader_charge_without_and_with_the_hole_e": [-1.48, -0.94], "range_of_the_like_atoms'_initial-state_shifts_from_this_one_eV": [0.0, 0.32], "correction_for_the_hole's_images_already_included_eV": 2.25}}, {"line": "O 1s", "atom": "O4", "which_is": "surface O bonded to H and 2 Al, and to Sn of the species", "atoms_like_it_with_itself": 1, "bond_lengths_ang": {"H": [0.99], "Al": [1.91, 1.99], "species Sn": [2.19]}, "hydrogen_bonds": ["donated to O, 1.96 Å from the H", "donated to O, 2.12 Å from the H"], "height_over_the_clean_face's_outermost_heavy_atom_ang": 0.0, "binding_energy_eV": {"r²SCAN": 536.32, "HSE06": 536.27, "PBEsol": 536.26}, "shifts": [{"from": "the substrate's own line", "eV": {"r²SCAN": 2.08, "HSE06": 2.11, "PBEsol": 1.91}, "initial-state_part_in_r²SCAN_eV": 1.93, "final-state_part_in_r²SCAN_eV": 0.15}], "in_r²SCAN": {"bader_charge_without_and_with_the_hole_e": [-1.46, -0.93], "correction_for_the_hole's_images_already_included_eV": 2.26}}], "agreement_of_the_functionals": {"shifts_whose_sign_they_agree_on": 4, "shifts_whose_sign_they_disagree_on": 0, "their_mean_span": "0.15 eV, or 5% of the shifts' mean size"}, "clean_face's_top_atoms'_binding_energies_in_r²SCAN_eV": ["O bonded to H and 2 Al, 0.0 Å deep: 535.89", "O bonded to 4 Al, 2.2 Å deep: 534.48"], "structure": {"about": "In Å, with z along the outward normal. The atoms with lines are numbered, and the rest of the species and the slab's nearest atoms follow.", "cell_ang": [[12.576, 0.0, 0.0], [-6.288, 10.891, 0.0], [0.0, 0.0, 20.0]], "atoms": ["Sn1 0.00 0.00 0.00", "Cl2 1.60 1.54 0.97", "O3 -0.17 1.63 -1.79", "O4 -1.00 -0.72 -1.80", "Cl 1.48 -1.74 0.92", "Cl -1.71 1.51 0.90", "Cl -1.75 -1.74 0.85", "H -1.07 2.02 -1.76", "H -0.85 -1.70 -1.82", "Al 0.97 2.84 -2.66", "Al -2.64 -0.30 -2.70", "Al 0.09 0.25 -3.16", "H -2.95 1.28 -0.88", "H 2.58 2.39 -0.90", "O 1.42 -0.26 -1.77", "H 0.95 -3.04 -0.90", "H -2.06 -3.22 -0.87", "H -3.38 -1.54 -0.86", "O 1.27 1.39 -3.95", "O -1.51 0.67 -3.95", "O 0.49 -1.36 -3.94", "H 3.45 -2.08 -0.87", "H 2.19 0.36 -1.71", "O -2.33 -1.73 -3.91", "O -0.41 3.29 -3.91", "O 2.50 2.34 -1.86", "O 0.70 -2.90 -1.83", "O -2.96 1.23 -1.85", "O -3.71 -1.41 -1.76", "O 0.55 4.35 -1.76", "O -1.96 3.91 -1.82"]}, "run_times": ["the ground state of a slab in VASP, in PBEsol and then r²SCAN and then HSE06, with its answer to a field (159 atoms): 1,601 s on 16 vCPUs (AMD EPYC).", "a core hole of a slab in VASP, in PBEsol and then r²SCAN and then HSE06, 4 runs (159 atoms): 765 to 1,615 s each on 16 vCPUs (AMD EPYC, Intel Xeon)."]}